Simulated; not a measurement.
{"formula": "Li2PuN2", "space_group": "P-3m1", "property": "plasma frequency and Fermi velocity", "method": {"name": "r²SCAN", "program": "The DFT code and BoltzTraP2 26.3.1", "known_error": "In our tests on 28 metals, its plasma frequencies missed the measured ones by 13% in the median and were mostly too high, most of all in the magnets Fe and FeSn, at 1.7 and 2.6 times the measured."}, "notes": ["BoltzTraP2 interpolated the bands from 2448 irreducible k-points. The sums over the Fermi surface are at 300 K, without spin–orbit coupling, averaged over magnetic domains. The plasma frequency is Drude's, unscreened. All electrons are taken to have one mean free path λ, which isn't calculated. Correlations that make electrons heavier are left out.", "In reality an actinide's 5f bands are much changed by spin–orbit coupling and by correlation, which are left out, so these figures are only a rough guide wherever those bands reach the Fermi level.", "These are the figures of the magnetic order that is given, and can change much with that order.", "The remaining notes are on the crystal's structure and ground state.", "A partly filled 5f shell has several states in r²SCAN, and a calculation can end in one that is up to 0.1 eV per atom above the lowest, with another gap and another ranking of the magnetic orders. In our tests, r²SCAN's volumes for metals with moments on plutonium ran from 6% too small to 10% too large.", "The ground state's moments on plutonium are the spins alone, without the orbital moments that spin–orbit coupling brings. The real moments on plutonium, and their order, may be quite different, and in many such metals they vanish.", "DFT can miss strong correlation in the 5f bands of plutonium, so the real states at the Fermi level may be quite different.", "r²SCAN can give a metal moments that are too large, or that the real one lacks, and can choose the wrong order."], "caution": "Some of these results are doubtful; see the notes after them.", "structure": {"cell": {"a": 3.498, "c": 5.467}, "sites": [["Li", "2d", "1/3", "2/3", 0.3939], ["Pu", "1a", 0, 0, 0], ["N", "2d", "1/3", "2/3", 0.7728]], "relaxed_in": "r²SCAN", "starting_structure": "a calculated one, made by putting other elements into a structure from the Materials Project or the Crystallography Open Database and relaxing it with the learned potential PET-OMat"}, "values": {"plasma_frequency_eV": 1.29, "rms_fermi_velocity_1e5_m_per_s": 2.18, "resistivity_times_mean_free_path_1e-16_ohm_m2": 79.3, "lowest_plasma_frequency_eV": 0.53, "highest_plasma_frequency_eV": 1.54, "resistivity_times_mean_free_path_along_best_axis_1e-16_ohm_m2": 57.5, "resistivity_times_mean_free_path_along_worst_axis_1e-16_ohm_m2": 325, "spin_polarisation_of_current_percent": 100}, "ground_state": {"method": "r²SCAN", "program": "dft", "energy_above_hull_meV_per_atom": 0, "magnetic_order": "ferromagnetic"}, "notes_on_the_results": {"notes": ["The plasma frequency is 1.54 eV in the ab plane and 0.53 along c, with a root mean square of 1.29.", "The resistivity times λ is 57.5 × 10⁻¹⁶ Ω m² in the ab plane and 325 along c, with a harmonic mean of 79.3.", "The mean plasma frequency is 1.29 eV for the majority spin and 0.00 eV for the minority spin, which add in squares. In these sums the two spins have 0.15 and 0.00 states per eV and atom. With one relaxation time, the current's spin polarisation is 100%, in favour of the majority spin.", "In this method it has few carriers, whose number rests on a slight overlap of the bands, so these figures are only rough.", "The remaining notes are on the crystal's structure and ground state.", "A distortion to a lower symmetry strains the crystal by up to 0.8% and shifts atoms by up to 0.03 Å, which is averaged out in the structure that is given.", "The ground state's bands, in r²SCAN, touch or overlap only slightly, and that functional can close a real gap."]}, "run_times": {"this_property": ["r²SCAN single point with band energies, 6 runs (5 atoms, 1,440 k-points, spin-polarised): from 29 s (bands at 349 k-points) to 83 s (bands at 1,224 k-points) on 16 vCPUs, summing to 5.3 min.", "BoltzTraP2, band interpolation and Boltzmann transport, 3 runs (5 atoms, 4 bands): from 3 s (349 irreducible k-points) to 24 s (2,448 irreducible k-points) on 4 vCPUs (Intel Xeon), summing to 32 s.", "Together these used 87 vCPU-minutes."]}}